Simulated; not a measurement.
{"formula": "ScZrNiSi2", "space_group": "C2/m", "property": "optical response and colour of a metal", "method": {"name": "r²SCAN", "program": "dft", "known_error": "In our tests on 21 metals, its reflectance near 633 nm missed the measured one by 4 percentage points in the median, but by 19 to 28 in copper, TiN and AuAl₂, and in an earlier test by 38 in VN."}, "notes": ["The spectrum is that of independent particles, without local fields or spin–orbit coupling. The free electrons' damping isn't calculated, but taken as 0.1 eV. The transitions between bands are smeared by 0.1 eV, and their lifetimes, which would smooth peaks and dips, are left out.", "A reflectance is a flat surface's at normal incidence, and the colour is that of its mirror reflection in daylight. They and ε are means over polarisations. The film is free-standing and has that mean ε, and the sunlight is AM1.5G. The sphere is far smaller than the wavelength, and a value for a range is a mean over photon energy.", "The lowest plasmon is taken as the first energy at which ε₁ rises through zero with an ε₂ under 2, or under 5 if that zero is sharp. The strongest peak of energy loss can lie far higher. Over 8 eV ε₁ often grazes zero, so the plasmon can be many eV wide, and another zero could have counted. Its energy hasn't been tested against measurement."], "structure": {"cell": {"a": 9.735, "b": 3.938, "c": 9.436, "beta": 117.95}, "sites": [["Sc", "4i", -0.0001, 0, 0.1737], ["Zr", "4i", 0.186, 0, 0.6001], ["Ni", "4i", 0.2776, 0, 0.1418], ["Si", "4i", 0.3541, 0, 0.9341], ["Si", "4i", 0.4841, 0, 0.6215]], "relaxed_in": "r²SCAN", "starting_structure": "a calculated one from the Open Quantum Materials Database"}, "values": {"unscreened_plasma_energy_of_free_electrons_eV": 2.94, "least_unscreened_plasma_energy_over_polarisations_eV": 2.73, "polarisation_of_plasmon_and_onset": "in the direction in which the crystal conducts best", "lowest_plasmon_eV": 17.55, "interband_onset_eV": null, "reflectance_percent": {"450 nm": 42, "550 nm": 48, "633 nm": 49, "650 nm": 49}, "permittivity_at_633_nm": {"ε1": 6.3, "ε2": 19}, "interband_ε2": {"0.5 eV": 34, "0.75 eV": 35, "1 eV": 31, "1.25 eV": 23, "1.5 eV": 18, "2 eV": 19, "3 eV": 14, "5 eV": 9.6}, "colour_CIELAB": {"L*": 75, "a*": -1, "b*": 5, "C*": 6}, "sunlight_absorbed_by_an_opaque_piece_percent": 49, "daylight_through_a_10_nm_film_percent": 26, "width_of_hyperbolic_range_eV": 0.0, "absorption_of_a_small_sphere_in_water_um2_per_um3": {"400 to 700 nm": 14, "700 to 1350 nm": 5.7}, "mean_interband_ε2_from_800_to_2500_nm": 29}, "ground_state": {"method": "r²SCAN", "program": "dft", "energy_above_hull_meV_per_atom": 0, "magnetic_order": "none"}, "notes_on_the_results": {"notes": ["The free electrons' plasma energy is 2.94 eV (3.3 at 15° from a, 2.8 along b and 2.7 at 43° from c). The plasmon is given for light polarised in the direction in which the crystal conducts best. That polarisation's ε₁ first rises through zero at 0.55 eV, but with an ε₂ of 40 that is too damped to count as a plasmon. The lowest zero that is sharp, or has little loss, is the plasmon at 17.55 eV.", "For light polarised in the direction in which the crystal conducts best, the ε₂ of the transitions between bands is already over 1 at 0.3 eV, the lowest energy that is looked at, so no onset is given. A clear window, in which it stays under 1 just above the plasmon, is looked for only where the plasmon lies under 5 eV.", "At 633 nm, depending on the polarisation, the reflectance runs from 48 to 50%, a contrast of 2 points.", "The absorption of a small sphere of it in water has no strong, clear peak between 0.5 and 5 eV, but rises to 45 μm² per μm³ by 5 eV. The sphere's plasmon needs ε₁ near −3.5 and a small ε₂.", "From 0.80 eV to 1.52 eV, ε₁ is negative for one polarisation and positive for another, and that is the widest of several such stretches. But to count as hyperbolic it has to be larger in size than ε₂ in both, and no such range is 0.05 eV wide. Within that stretch it comes nearest at 1.25 eV, where ε is −8.9 + 25i at 10° from c and 7.2 + 20i along b."]}, "run_times": {"this_property": ["r²SCAN single point with independent-particle optics (10 atoms, 450 k-points, 129 bands, k·p interpolation between the k-points): 58 s on 16 vCPUs (AMD EPYC)."]}}